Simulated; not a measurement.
{"formula": "CuAg2In2", "space_group": "C2/c", "property": "orbital make-up of the electronic states", "method": {"name": "r²SCAN, with Löwdin's projections of the states", "program": "our DFT code", "known_error": "In our tests on 61 crystals, our DFT code and VASP agreed within 0.05 eV on a centre and 1 point on a share nine times in ten, but another choice of orbitals often changes a share by 10 to 60% of itself, and typically moves a centre by 0.1 eV, or by 0.3 for an early metal's d and 0.7 for a metal's p."}, "notes": ["Our DFT code projects the states on free atoms' orbitals, made orthogonal by Löwdin's method, and our own script averages over energy, so counts and shares are approximate.", "A shell's centre is the mean energy of the middle 80% of its filled states, over all its element's atoms, and its marks are the means around their 10% and 90% points. Its count includes its share of the bonds, so a formally empty shell has one too.", "Energies are from the Fermi level, and states are counted down to −12 eV, or −17 for In 5s and In 5p. A shell may have gaps between its marks, so its centre is a mean and needn't be a level. Weight in a distant band can pull a mark far out, and the centre too.", "Densities of states are of both spins, and are converged to about 5%, except beside narrow peaks and in dips. Those at the Fermi level are averaged over about 0.1 eV, so beside a steep edge they take in its tail.", "The rest of the states lies in shells that aren't named, such as most elements' outer s, or in no orbital, as between the atoms. Most metals' empty p shells aren't projected on, so their neighbours' counts and shares take in part of that weight.", "These states are calculated without spin–orbit coupling, which would split In 5p."], "structure": {"cell": {"a": 13.007, "b": 5.549, "c": 5.312, "beta": 102.8}, "sites": [["Cu", "4e", 0, 0.0028, 0.25], ["Ag", "8f", 0.1776, 0.1278, 0.1081], ["In", "8f", 0.1079, 0.3611, 0.5595]], "relaxed_in": "r²SCAN", "starting_structure": "a calculated one from the Alexandria database"}, "values": {"filled_shells": {"Cu 3d": {"electrons_per_atom": 9.8, "centre_eV": -3.09, "lower_mark_eV": -4.2, "upper_mark_eV": -2.4}, "Ag 4d": {"electrons_per_atom": 9.8, "centre_eV": -5.29, "lower_mark_eV": -6.3, "upper_mark_eV": -4.0}, "In 5s": {"electrons_per_atom": 1.3, "centre_eV": -5.67, "lower_mark_eV": -8.8, "upper_mark_eV": -1.2}, "In 5p": {"electrons_per_atom": 2.3, "centre_eV": -3.56, "lower_mark_eV": -7.4, "upper_mark_eV": -0.7}}, "states_at_the_fermi_level_per_eV_per_atom": 0.22, "mean_states_per_eV_per_atom_in_ranges_from_the_fermi_level": {"−1.5 to 0 eV": 0.31, "−0.3 to 0 eV": 0.23, "0 to 0.3 eV": 0.21, "0 to 1.5 eV": 0.3}, "shares_at_the_fermi_level_percent": {"In 5p": 53, "In 5s": 15, "Ag 4d": 6, "Cu 3d": 6, "the rest": 20}, "states_at_the_fermi_level_per_eV_per_atom_of_its_element": {"Cu 3d": 0.063, "Ag 4d": 0.034, "In 5s": 0.082, "In 5p": 0.29}}, "ground_state": {"method": "r²SCAN", "program": "our DFT code", "energy_above_hull_meV_per_atom": 81, "magnetic_order": "none"}, "notes_on_the_results": {"notes": ["Within 1.5 eV of the Fermi level the density of states, per eV and atom and averaged over about 0.1 eV, is highest (0.38) at −1.25 eV. Within 1.5 eV of the Fermi level it is lowest (0.20) at +0.05 eV."]}, "run_times": {"this_property": ["Our DFT code, r²SCAN single point with density of states (10 atoms, 7×7×7 k-mesh, 13×13×13 k-mesh for the density of states): 83 s on 16 vCPUs (Intel Xeon)."]}}